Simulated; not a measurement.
{"film": "amorphous InGaZnO₄ (cooled at 270 K/ps)", "defect": "an oxygen vacancy", "method": "Plane-wave PAW DFT in VASP 6.6.1, with the potentials In_d, Ga_d_GW, Zn, O and H, at 450 eV, in a periodic amorphous cell of about 72 metal atoms, made self-consistent at the one k-point (¼, ¼, ¼). Each run begins with a rough one in PBEsol, which in a charged cell gives a BRMIX warning, as it starts from neutral atoms. Every run is a single point at a structure that r²SCAN relaxed in our DFT code, in a cell that a learned potential had quenched. A defect's structure is a minimum from a search about one site. It needn't be the lowest there, nor its charge the stable one. The cell has one defect for about 100 O, and a uniform background cancels any charge. Its O are matched to the perfect film's by the least movement, which also names any vacant site, and a distance from the defect is from the nearest of that site and its H. r²SCAN and LAK are meta-GGAs, and HSE06 is a screened hybrid. A quadrupole coupling, as NMR sees it, is C_Q = eQV_zz/h, where V_zz is the largest principal value in size of the electric field gradient at the nucleus, with the atoms at rest and no spin. η is that tensor's asymmetry, from 0 to 1, and near 1 the sign of C_Q means little. Q is 2.85783 for ²H, −25.58 for ¹⁷O, 772 for ¹¹⁵In, 107 for ⁷¹Ga and 122 for ⁶⁷Zn, in mb (Pyykkö, Mol. Phys. 116, 1328, 2018), the last good to 8%. The cores are frozen, so their polarisation is left out. The atoms described are any H, any hydroxyl's O, the nearest metal to any H on metal and, where electrons are trapped, the nearby metal or pair of metals whose spheres gain most s electrons in r²SCAN. Beside an H, those must also match the metals that hold the electrons in our DFT code. If that leaves no O or no metal, the most changed one is added, which is that within 4 Å whose 1s level the defect moves most, up or down. In, Ga and Zn count as bonded to O within 2.65, 2.35 and 2.5 Å, and to H within 2.45, 2.2 and 2.25, and H to O within 1.3.", "film's_making": "The film is modelled by 8 cubic, periodic and stoichiometric cells of 168 atoms, with no surface and no hydrogen of their own. A learned potential cooled each from a melt, at 270 K/ps from 1,900 to 700 K, at no pressure. r²SCAN relaxed the cells to zero pressure, though a cube keeps a shear stress of about 1 GPa, and aged them: it put a vacancy (neutral, and +2) or a proton at each O, or a hydride beside each metal atom, relaxed, undid that and relaxed again, and kept any form that was over 0.04 eV lower with no O–O or metal–metal bond. A wider search can still find lower ones. A sputtered or ALD film isn't made so, and its structure may differ.", "known_errors": "Against PySCF's r²SCAN with all electrons in 11 small molecules, the gradients at In, Ga and Zn were on average 10 to 12% too small with the usual potentials, and 2 to 4% with semicore ones, which free the next s and p shells. With either they were about 4% too small at O, and 3% too large at H. In four cells of amorphous InGaZnO₄, semicore potentials raised In's by 10%, Ga's by 9% and Zn's by 4%. No value here is corrected for that. In five defects' cells with the usual potentials, a cutoff of 600 eV or four k-points moved an element's in r²SCAN by under 1% on average. No larger cell was tried, and no second code has repeated a film.", "lab_check": "Against seven measured couplings of Zn, Ga and O in crystalline oxides and hydroxides, r²SCAN's median miss was 20%, which misses our bar of 15%, LAK's 20% and HSE06's 18%. r²SCAN's were 20 to 26% too small at three Ga, 43% at the one Zn, and up to 17% too large at three O. With semicore potentials, which we tried afterwards, its median miss was 18%. We found none at In or H, or in a film.", "series": "Quadrupole couplings: oxygen vacancies in amorphous InGaZnO₄ (cooled at 270 K/ps)", "cell": {"name": "cell 2, site 146", "atoms_with_no_defect": "In24 Ga24 Zn24 O96", "side_Å": 13.05, "film's_density_g/cm³": 5.75}, "charge": "+2", "metals_about_the_vacant_site_in_the_perfect_film": "In3", "atoms_within_4_Å_of_the_defect_or_described_below,_by_their_numbers_in_this_cell,_xyz_in_Å": "the vacant site: 0.00 0.00 0.00; O 94: -0.22 -0.13 1.92; In 8: 1.54 -0.99 1.34; O 105: -0.49 0.78 -2.23; In 7: 0.27 2.24 -1.06; In 21: -0.47 -1.27 -2.39; O 88: 1.29 -1.97 -1.52; O 148: -0.07 2.78 0.87; O 155: -1.30 -2.67 -0.87; O 83: 2.22 1.04 2.06; In 15: 0.27 1.81 2.68; O 154: 3.26 -0.58 0.08; O 121: 2.47 2.23 -0.79; O 76: 1.09 -3.01 1.25; O 79: -2.83 -1.03 1.74; Ga 26: -2.45 -2.43 0.57; Ga 38: -1.62 -0.56 3.09; Zn 63: 0.64 -3.49 -0.54; Ga 39: 3.31 0.64 -1.33; O 113: -3.57 0.58 -0.77; O 131: 2.40 0.18 -2.82; O 118: -1.99 1.54 2.83; In 9: -3.51 0.99 1.33; O 134: -1.71 3.27 -1.46", "nuclei": [{"nucleus": "¹⁷O of atom 94", "is": "the most changed O within 4 Å", "neighbours_(and_how_many_O_each_metal_has)": "Ga at 1.87 Å (5 O), In at 2.05 Å (5 O), In at 2.14 Å (6 O)", "from_the_defect_Å": 1.94, "in_the_perfect_film": "Ga at 1.82 Å (5 O), Ga at 1.85 Å (4 O), In at 2.30 Å (6 O), In at 2.62 Å (6 O)", "moved_from_there_Å": 1.21, "in_the_perfect_film_in_r²SCAN": {"C_Q_MHz": 4.4, "η": 0.27}, "C_Q_MHz": {"r²SCAN": -4.76, "LAK": -4.58, "HSE06": -4.92}, "η": {"r²SCAN": 0.73, "LAK": 0.69, "HSE06": 0.76}}, {"nucleus": "¹¹⁵In of atom 8", "is": "the most changed metal within 4 Å", "neighbours": "O at 2.05, 2.07, 2.17, 2.24 and 2.26 Å; nearest metal Ga at 3.11 Å", "from_the_defect_Å": 2.27, "in_the_perfect_film": "O at 2.06, 2.08, 2.20, 2.23, 2.26 and 2.30 Å; nearest metal Ga at 3.03 Å", "moved_from_there_Å": 0.23, "in_the_perfect_film_in_r²SCAN": {"C_Q_MHz": 181, "η": 0.74}, "C_Q_MHz": {"r²SCAN": 321, "LAK": 317, "HSE06": 337}, "η": {"r²SCAN": 0.28, "LAK": 0.27, "HSE06": 0.28}}], "other_atoms_within_4_Å": {"columns": "the atom (and its neighbours), its distance from the defect in Å, C_Q in MHz in the perfect film in r²SCAN, the same here in r²SCAN, LAK and HSE06, and η here in r²SCAN", "rows": ["O 105 (In2Zn) 2.42 5.65 6.45 6.06 6.67 0.78", "In 7 (5 O, was 6 O) 2.50 -338 -253 -252 -271 0.32", "In 21 (5 O) 2.74 -252 -162 -160 -172 0.64", "O 88 (In2Zn) 2.80 5.32 3.08 2.86 3.33 0.64", "O 148 (In3) 2.92 4.54 4.99 4.51 5.35 0.20", "O 155 (InGaZn2) 3.09 -3.02 -3.25 -3.12 -3.39 0.40", "O 83 (In3Zn) 3.20 2.04 -2.36 -2.27 -2.39 0.55", "In 15 (6 O) 3.24 -270 173 171 181 0.10", "O 154 (InGa2) 3.32 5.50 6.73 6.37 6.95 0.49", "O 121 (In2GaZn) 3.42 2.21 -2.18 -2.06 -2.31 0.82", "O 76 (In2Zn) 3.44 4.66 4.81 4.44 5.03 0.16", "O 79 (InGa2) 3.48 5.55 5.03 4.68 5.22 0.74", "Ga 26 (4 O) 3.50 19.8 19.7 19.8 20.6 0.25", "Ga 38 (5 O) 3.53 -10.8 14.2 14.3 14.6 0.97", "Zn 63 (4 O) 3.59 31.2 24.2 24.6 25.2 0.43", "Ga 39 (4 O) 3.62 16.0 13.2 13.0 13.5 0.73", "O 113 (InGa2) 3.70 5.02 5.14 4.63 5.43 0.47", "O 131 (InGaZn) 3.71 5.51 4.33 4.03 4.49 0.70", "O 118 (In2Ga2) 3.79 2.84 2.81 2.64 2.95 0.63", "In 9 (5 O) 3.88 -186 -126 -125 -134 0.94", "O 134 (In2Ga2) 3.97 3.63 -3.24 -3.17 -3.30 0.87"]}, "run_times": ["r²SCAN ground state, with core levels and field gradients, in VASP, 2 runs (167 to 168 atoms): 799 to 886 s each on 16 vCPUs (AMD EPYC, Intel Xeon).", "LAK ground state, with core levels and field gradients, in VASP (167 atoms): 821 s on 16 vCPUs (AMD EPYC).", "HSE06 ground state, with core levels and field gradients, in VASP (167 atoms): 3,465 s on 16 vCPUs (AMD EPYC)."]}